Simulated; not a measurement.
{"formula": "Bi2O2(SO4)", "space_group": "C2/c", "property": "Seebeck coefficient against doping and temperature", "of": {"carriers": "holes"}, "method": {"name": "Boltzmann equation at a constant relaxation time, on r²SCAN's bands with spin–orbit coupling", "program": "The DFT code and BoltzTraP2 26.3.1"}, "notes": ["BoltzTraP2 interpolated the bands from 183 k-points that symmetry leaves distinct, and misses further points near the edges by about 1 meV.", "Each mass is that of one parabolic band with as many holes and the same conductivity or Seebeck coefficient.", "The values without an axis are for grains of all orientations side by side. In so low a symmetry the axes are the conductivity's principal ones, which are found anew at each doping and temperature.", "While one sign of carrier conducts, the coefficient depends on how the relaxation time changes with energy, and not on its length. The second set of values has scattering in proportion to the density of states, which in doped crystals missed measurements by more, nearly always falling short, and sometimes had the wrong sign.", "The highest power factor is sought among the dopings of 10¹⁷ to 10²¹ per cm³ that give the coefficient the carriers' own sign, and leave the Fermi level within 0.5 eV of the gap.", "Doping only moves the Fermi level in the static crystal's bands, which is crude at 10²¹ per cm³. Phonon drag and polarons are left out, and whether the crystal can be so doped or so heated isn't calculated.", "The remaining notes are on the crystal's structure and ground state.", "With spin–orbit coupling a gap in r²SCAN is usually too narrow, so it needn't be nearer the real one than the gap without."], "caution": "Some of these results are doubtful; see the notes after them.", "values": {"net_doping_per_cm3": [1e+18, 1e+19, 1e+20, 1e+21], "seebeck_coefficient_microvolt_per_K": {"300 K": [620, 422, 229, 67], "600 K": [701, 503, 306, 125], "900 K": [751, 553, 356, 168]}, "seebeck_coefficient_with_scattering_by_density_of_states_microvolt_per_K": {"300 K": [572, 375, 189, 35], "600 K": [654, 456, 260, 74], "900 K": [700, 502, 304, 113]}, "seebeck_coefficient_by_axis_microvolt_per_K": {"best conducting": {"300 K": [624, 426, 231, 62], "600 K": [692, 494, 296, 106], "900 K": [731, 533, 335, 140]}, "second": {"300 K": [622, 424, 230, 60], "600 K": [693, 495, 298, 110], "900 K": [736, 538, 340, 149]}, "third": {"300 K": [602, 405, 217, 110], "600 K": [753, 556, 363, 205], "900 K": [826, 628, 431, 243]}}, "conductivity_over_relaxation_time_1e18_per_ohm_m_s": {"300 K": [0.016, 0.16, 1.5, 12], "600 K": [0.013, 0.13, 1.3, 10], "900 K": [0.01, 0.1, 0.99, 8.6]}, "conductivity_over_relaxation_time_by_axis_1e18_per_ohm_m_s": {"best conducting": {"300 K": [0.023, 0.23, 2.2, 18], "600 K": [0.018, 0.18, 1.7, 14], "900 K": [0.013, 0.13, 1.3, 10]}, "second": {"300 K": [0.019, 0.19, 1.9, 15], "600 K": [0.015, 0.15, 1.5, 12], "900 K": [0.011, 0.11, 1.1, 9.2]}, "third": {"300 K": [0.0061, 0.06, 0.55, 4.6], "600 K": [0.0054, 0.054, 0.53, 5.6], "900 K": [0.0058, 0.058, 0.59, 6.1]}}, "fermi_level_below_the_valence_band_top_eV": {"300 K": [-0.13, -0.07, 0.0, 0.12], "600 K": [-0.31, -0.19, -0.07, 0.09], "900 K": [-0.52, -0.34, -0.16, 0.05]}, "conductivity_mass_in_electron_masses": {"300 K": [1.8, 1.8, 1.8, 2.3], "600 K": [2.2, 2.2, 2.3, 2.7], "900 K": [2.8, 2.8, 2.8, 3.3]}, "seebeck_mass_in_electron_masses": {"300 K": [2.7, 2.7, 2.7, 2.3], "600 K": [2.5, 2.5, 2.5, 2.4], "900 K": [2.5, 2.5, 2.4, 2.4]}, "highest_power_factor_over_relaxation_time_1e10_W_per_m_K2_s": {"300 K": 9.2, "600 K": 18, "900 K": 24}, "doping_at_that_power_factor_per_cm3": {"300 K": 2e+20, "600 K": 5e+20, "900 K": 9e+20}, "seebeck_coefficient_at_that_power_factor_microvolt_per_K": {"300 K": 160, "600 K": 169, "900 K": 176}, "gap_of_these_bands_eV": 2.69}, "structure": {"cell": {"a": 14.227, "b": 4.229, "c": 8.191, "beta": 106.66}, "sites": [["Bi", "8f", 0.1678, -0.0115, 0.0833], ["S", "4e", 0, 0.4499, 0.25], ["O", "8f", 0.0084, 0.246, 0.4006], ["O", "8f", 0.09, 0.3561, 0.7826], ["O", "8f", 0.248, 0.4735, 0.622]], "relaxed_in": "r²SCAN", "starting_structure": "a calculated one from the Open Quantum Materials Database"}, "ground_state": {"method": "r²SCAN", "program": "dft", "energy_above_hull_meV_per_atom": 0, "magnetic_order": "none"}, "notes_on_the_results": {"notes": ["The bands have a gap of 2.69 eV, against a gap of 3.34 eV without spin–orbit coupling.", "Within 0.3 eV of their top, the valence bands have maxima at the zone-boundary point k = (0.5, 0.5, 0) (2 valleys). Here k is in the reciprocal axes of the conventional cell. Valleys with a barrier of under 15 meV between them count as one.", "The remaining notes are on the crystal's structure and ground state.", "Without spin–orbit coupling, a wide gap in r²SCAN of an oxide of Bi is typically within about 10% of the measured edge of absorption."], "on_the_method": {"known_error": "In our only tests with gaps over 1 eV in r²SCAN, on three oxides and TiCoSb, whose gaps reach 2.2 eV, it fell short of all 14 measured coefficients, typically by a third."}}, "run_times": {"this_property": ["r²SCAN+SOC single point with band energies, 2 runs (18 atoms, 36 k-points): 29 s (bands at 58 k-points) and 65 s (bands at 165 k-points) on 16 vCPUs (AMD EPYC).", "BoltzTraP2, band interpolation and Boltzmann transport (18 atoms, 9 bands, 183 irreducible k-points): 3 s on 4 vCPUs (AMD EPYC).", "BoltzTraP2, band interpolation and search for valleys (18 atoms, 9 bands, 183 irreducible k-points): 2 s on 4 vCPUs (AMD EPYC).", "Together these used 25 vCPU-minutes."]}}